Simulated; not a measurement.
{"formula": "Mn3CoRh12", "space_group": "P4/mmm", "property": "magnetic ground state among collinear orders", "method": {"name": "r²SCAN", "program": "dft", "known_error": "On metals of V to Ni other than oxides and halides in our tests, it told rightly whether a magnet has a net moment or is an antiferromagnet in 82 of 96, made strong magnets' net moments 14% too large on average, and gave moments to 13 of 22 that have no magnetic order. Its competing phases and elements may have used any of our builds. Put on one zero, their energies agreed within 0.13 meV per atom in nine of ten, but about one magnetic run in fifty ended in another state."}, "notes": ["The moments are spins alone, and a site's is that within a sphere whose radius is about 0.4 of its atom's shortest bond.", "A label such as Mn1 counts that element's sites, in the structure's order.", "The polarisation is averaged over about 0.1 eV, and is negative since it favours the spin of the negative moments.", "Moments that are too large can reverse the polarisation's sign, as they do in iron.", "r²SCAN puts the magnetic metals Cr, Fe and Co too low in energy beside many of their compounds, so one that has been made can seem unstable, most of all where that element is among its competing phases.", "In our tests r²SCAN made most magnetic metals' net moments too large, a few by over half. A weak moment can be several times too large, and even a large one may not be real."], "caution": "Some of these results are doubtful; see the notes after them.", "values": {"magnetic_order": "ferrimagnetic", "kind_of_order_is_decided_in_this_method": true, "net_moment_μB_per_formula_unit": 0.05, "magnetisation_T": 0.003, "site_moments_μB": {"Mn1": 3.7, "Mn2": -3.72, "Co": 2.23, "Rh1": 0.11, "Rh2": 0.45, "Rh4": -0.04, "Rh5": 0.36}, "spin_polarisation_at_fermi_level_percent": -13, "list_of_orders": [{"order": "the ground state's order (spins opposed in all of the Co–Mn2 pairs at 3.79 Å, none of the Mn1–Mn1 pairs at 3.79 Å and all of the Mn1–Mn2 pairs at 3.81 Å)", "energy_meV_per_magnetic_atom": -115}, {"order": "spins opposed in none of the Co–Mn2 pairs at 3.79 Å, none of the Mn1–Mn1 pairs at 3.79 Å and all of the Mn1–Mn2 pairs at 3.81 Å", "energy_meV_per_magnetic_atom": -76}, {"order": "spins opposed in none of the Co–Mn2 pairs at 3.79 Å, half of the Mn1–Mn1 pairs at 3.79 Å and none of the Mn1–Mn2 pairs at 3.81 Å", "energy_meV_per_magnetic_atom": -73}, {"order": "Co opposed to Mn (spins opposed in all of the Co–Mn2 pairs at 3.79 Å, none of the Mn1–Mn1 pairs at 3.79 Å and none of the Mn1–Mn2 pairs at 3.81 Å)", "energy_meV_per_magnetic_atom": -65}, {"order": "parallel spins", "energy_meV_per_magnetic_atom": 0}]}, "structure": {"cell": {"a": 3.784, "c": 15.185}, "sites": [["Mn", "1a", 0, 0, 0], ["Mn", "2g", 0, 0, 0.2522], ["Co", "1b", 0, 0, 0.5], ["Rh", "1c", 0.5, 0.5, 0], ["Rh", "1d", 0.5, 0.5, 0.5], ["Rh", "2h", 0.5, 0.5, 0.2514], ["Rh", "4i", 0, 0.5, 0.126], ["Rh", "4i", 0, 0.5, 0.3786]], "relaxed_in": "r²SCAN", "starting_structure": "a calculated one from the Alexandria database"}, "ground_state": {"method": "r²SCAN", "program": "dft", "energy_above_hull_meV_per_atom": 17}, "notes_on_the_results": {"notes": ["By their coarse meshes of k-points, the list's energies can be several meV off.", "Spins are opposed in all of the Co–Mn2 pairs at 3.76 Å and in none of the Co–Co pairs at 3.78 Å.", "This is the lowest state found from 14 collinear starts. The list's distances and energies, per Mn or Co atom, are from rougher runs with fewer k-points, on the structure relaxed from parallel spins. With the two compared states relaxed and with the full k-points, this state lies 116 meV per Mn or Co atom below parallel spins. The list leaves out further states, from −67 up."]}}